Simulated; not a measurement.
{"formula": "SrTi2Sb2O", "space_group": "P4/mmm", "property": "altermagnetism and spin splitting", "method": {"name": "r²SCAN", "program": "dft", "known_error": "Its classing of a given order agreed with a second analysis for all 137 antiferromagnets in our tests, so it is as sure as the calculated order and structure."}, "notes": ["These values belong to the calculated collinear order, which may well not be the real one, and another order would have others.", "In the calculated order, spins are opposed in half of the Ti–Ti pairs at 2.89 Å and in half at 4.09 Å. The real crystal's pattern can be another.", "The values leave out spin–orbit coupling.", "The remaining notes are on the crystal's structure and ground state.", "r²SCAN can give a metal moments that are too large, or that the real one lacks, and can choose the wrong order."], "caution": "The crystal's structure or ground state is in some doubt; see the notes after the results.", "values": {"is_altermagnet": false, "largest_spin_moment_within_a_sphere_μB": 0.47}, "structure": {"cell": {"a": 4.089, "c": 7.959}, "sites": [["Sr", "1a", 0, 0, 0], ["Ti", "2e", 0, 0.5, 0.5], ["Sb", "2h", 0.5, 0.5, 0.2455], ["O", "1b", 0, 0, 0.5]], "relaxed_in": "r²SCAN", "starting_structure": "a calculated one, made by putting other elements into a structure from the Materials Project or the Crystallography Open Database and relaxing it with the learned potential PET-OMat"}, "ground_state": {"method": "r²SCAN", "program": "dft", "energy_above_hull_meV_per_atom": 0, "magnetic_order": "antiferromagnetic"}, "notes_on_the_results": {"notes": ["It isn't an altermagnet, since a translation takes one spin's atoms to the other's, which makes the two spins' bands the same at every k-point. None of the orders that were searched is one.", "The remaining notes are on the crystal's structure and ground state.", "In its magnetic order, a distortion shifts atoms by up to 0.03 Å, which is averaged out in the structure that is given.", "The ground state's bands, in r²SCAN, touch or overlap only slightly, and that functional can close a real gap.", "Spin–orbit coupling takes the ground state's density of states at the Fermi level from 0.10 to 0.14 per eV per atom."]}}